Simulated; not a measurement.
{"formula": "ScWN3", "space_group": "R3c", "property": "point defect", "of": {"defect": "N vacancy"}, "method": {"name": "r²SCAN supercell at one k-point, searched from several starting structures in PBEsol, corrected for its size, and set against HSE06's band edges", "program": "VASP 6.6.1, with our DFT code for the band edges and the permittivity, and pydefect 0.10.1 for the correction", "known_error": "Seven anion vacancies' levels were 0.6 eV from measured ones on average; formation energies were 0.5 eV off for Schottky and Frenkel pairs, nearly all in halides, and a like calculation of neutral oxygen vacancies was 0.8 eV off."}, "notes": ["Charges from +3 to +1 were calculated, in a supercell of 80 atoms whose images lie 10.6 Å apart. There, at one mean-value k-point, away from Γ, VASP relaxed five defect structures with PBEsol, and then, with r²SCAN, the best at each charge that the defect held. A relaxation stops, often at its first step in the second functional, once it is predicted to gain under 4 meV more in the first or 8 meV in the second, and that gain is counted. One that runs out of steps may have up to 50 meV left. The size correction (after Kumagai and Oba) uses a static permittivity of 23 to 90 by axis.", "The remaining notes are on the crystal's structure and ground state.", "The gap in r²SCAN is typically 20 to 30% too narrow, by our tests.", "With spin–orbit coupling a gap in r²SCAN is usually too narrow, so it needn't be nearer the real one than the gap without."], "caution": "Some of these results are doubtful; see the notes after them.", "structure": {"cell": {"a": 5.318, "c": 14.16}, "sites": [["Sc", "6a", 0, 0, 0], ["W", "6a", 0, 0, 0.2207], ["N", "18b", 0.0545, 0.3402, 0.2782]], "relaxed_in": "r²SCAN", "starting_structure": "a calculated one from the Alexandria database"}, "values": {"host_band_gap_eV": 2.44, "stable_charges": [3, 1], "further_charges_may_be_stable": true, "transition_levels": [{"charges": "+3/+1", "above_valence_band_eV": 2.33, "below_conduction_band_eV": 0.11}], "formation_energy_with_fermi_level_at_valence_band_top_eV": {"+3": -3.87, "+1": 0.79}, "formation_energy_with_fermi_level_in_mid_gap_eV": -0.21, "growth_for_these_energies": {"chemical_potentials_from_elements_at_0_K_eV": {"N": 0.0}, "in_equilibrium_with": ["the phases into which the crystal would decompose, in its place"]}}, "ground_state": {"method": "r²SCAN", "program": "our DFT code", "energy_above_hull_meV_per_atom": 49, "magnetic_order": "none"}, "notes_on_the_results": {"notes": ["Aligned by the mean electrostatic potential, HSE06's valence-band top lies 0.42 eV below r²SCAN's, and its conduction-band bottom 0.27 eV above r²SCAN's, whose gap is 1.75 eV with the supercell's settings. These values leave out spin–orbit coupling, which narrows the ground state's gap by 0.11 eV. Unless it is said below, a deep level stays put while those edges move, so its depth changes by that edge's shift.", "The level (+3/+1) takes more than one electron at once, but there the charge +2 lies 0.09 eV higher by a hydrogen-like estimate, so near that a negative U isn't shown. At a charge of +1 the electron has a wide orbital made of the band's own states, so that electron's energy is counted from the conduction-band bottom, and moves with it from r²SCAN to HSE06.", "At a charge of +3, its 2 nearest W (at first 1.87 to 2.24 Å away) move by 0.1 to 0.5 Å outwards, and its 2 nearest Sc (at first 2.19 to 2.27 Å away) move about 0.25 Å outwards. At a charge of +1, its 2 nearest W (at first 1.87 to 2.24 Å away) move by 0.1 to 0.4 Å outwards, and its 2 nearest Sc (at first 2.19 to 2.27 Å away) move about 0.1 Å outwards.", "By these energies the crystal can't form from N₂ at 1000 K and 1 bar (−1.03 eV for N), so, of the growths that its competing phases allow, the one that needs the least of that gas is taken, whether or not it is the best. These energies put the crystal 48 meV per atom above its competing phases of other formulas, so it is taken as level with them, which narrows the chemical potentials' range or fixes them.", "No run was made at a negative charge, since the search stops where PBEsol shows no level of the defect's own for more electrons, so such a state isn't ruled out.", "No charge more negative than +1 was calculated. The defect may rearrange again to take more carriers, so which of those are stable isn't known.", "These numbers aren't settled, and are only for information. With the Fermi level at the valence-band top, the formation energy came out at 3.23 eV at a charge of 0. Counted from the valence-band top, the runs put the level (+1/0) at 2.44 eV.", "With the Fermi level less than 1.29 eV above the valence-band top its energy is below zero, so it would form until it had pushed the Fermi level back.", "HSE06 often makes so wide a gap too narrow, by a few tenths of an eV or, in the widest, by over 2 eV, so levels may lie further from one edge or both than is given, and one just inside the true gap may be missed. The edges' error also passes into the formation energies of charged states, and of those with a shallow or localised carrier."]}, "run_times": {"this_property": ["Our DFT code, r²SCAN single point (10 atoms, 108 k-points): 9 s on 4 vCPUs (AMD EPYC).", "Our DFT code, HSE06 single point with band energies (10 atoms, 108 k-points, bands at 4 k-points): 41 s on 16 vCPUs (AMD EPYC).", "Our DFT code, r²SCAN single point with band energies (10 atoms, 196 k-points, bands at 4 k-points): 10 s on 4 vCPUs (AMD EPYC).", "Our DFT code, r²SCAN DFPT Γ-point phonons, permittivity and Born charges with their ground state (10 atoms, 5×5×5 k-mesh, further k-points of its own for the field's response): 23 s on 16 vCPUs (AMD EPYC).", "pydefect, finite-size charge corrections, 7 runs: 3 s each on 4 vCPUs (AMD EPYC), summing to 21 s.", "Its runs, timed or not, include those on the perfect crystal, and any on an element, but not those behind its hull of competing phases."]}}